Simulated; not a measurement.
{"material": "Pm-3m MgAu(100) on P6/mmm BaAg₅(11-21)", "family": "joints between two conductors", "design": {"substrate": "BaAg5", "film": "MgAu", "fit": 1}, "method": "One abrupt interface between two stoichiometric slabs in vacuum, at 0 K, with the film strained to the substrate. Each crystal was relaxed beforehand in r²SCAN+rVV10 in VASP. The learned potential PET-MAD ranked its faces and endings, and with D3 chose the arrangement, and but for a ferromagnet set the film's thinning and inner displacements and each slab's far face, which DFT holds as they are. r²SCAN+rVV10 in our DFT code (PAW, 480 eV, dipole correction) relaxed up to 6 Å on each side of the interface, and the same atoms of each slab alone, for up to three pairs of endings. The values are those of the pair with the highest work of separation less what its two cuts cost in the potential.", "check_against_measurements": {"summary": "The works were compared with published values for 30 pairs. The 6 pairs of solid elements, whose values rest on estimated surface energies, were 0.27 J/m² off (root mean square), but the 24 of a metal on a carbide, nitride or boride, mostly measured as liquid drops and then raised by 28% (the median by which the solid metals' calculated surface energies exceed their liquids' measured surface tensions), were 1.3 J/m² too high on average, and their differences hardly beat predicting none (1.15 against 1.26 J/m²). The work functions of 41 faces, nearly all of elements, were 0.31 eV off, and 0.11 eV too low on average. Works between other compounds, and the distance, are unchecked. About a fifth of the library was added after this comparison: most of its magnets, ordered alloys and semimetals, every crystal of over 24 atoms, and those with Pr, Nd or a noble gas.", "properties": {"work of separation": {"bar": "missed, with an error in a change of 1.18 J/m², against a bar of 0.45 and 1.44 for predicting no change", "least_change_taken_as_resolved": "1.45 J/m²"}, "contact potential": {"bar": "missed, with an error in a change of 0.41 eV, against a bar of 0.30 and 0.82 for predicting no change", "least_change_taken_as_resolved": "0.45 eV"}}}, "known_limit": "Where a line on other endings gives only their values, their warnings weren't printed. Such an ending may have a field, charge in its bands, next to no gap or rearranged atoms, as about half of those in a test of junctions did.", "warnings": ["Nothing tests whether the two crystals would react, or whether this interface could be grown. Other faces, endings or oxygen contents can give very different values."], "substrate": {"formula": "BaAg5", "space_group": "P6/mmm", "lattice_lengths_A": [5.825, 5.825, 4.541], "face": "(11-21)", "cells_in_the_ending": 1, "outer_planes_before_relaxing": "Ag, BaAg₄ at 1.2 Å, Ag at 2.5 Å", "bare_work_function_eV": 3.31}, "film": {"formula": "MgAu", "space_group": "Pm-3m", "lattice_lengths_A": [3.253, 3.253, 3.253], "face": "(100)", "cells_in_the_ending": 1, "outer_planes_before_relaxing": "Au, Mg at 1.6 Å", "bare_work_function_eV": 4.79}, "fit": "5 cells of MgAu(100) on 1 of BaAg₅(11-21), with [02-1] along [1-213], in 54.4 Å² and 70 atoms; the film is strained by +4.9% and −1.9% in the plane and −1.8% along its normal", "values": {"work_of_separation_J_per_m2": 2.03, "shortest_distance_across_A": 2.71, "contact_potential_eV": 1.48}, "standard_errors": {"work_of_separation_J_per_m2": 0.02, "shortest_distance_across_A": 0.06}, "definitions": {"work_of_separation_J_per_m2": "The energy to part the interface into two relaxed slabs, with the film still strained.", "shortest_distance_across_A": "The shortest distance between an atom of the substrate and one of the film.", "contact_potential_eV": "The film's work function less the substrate's, on the bare faces that join.", "standard_errors": "Rough allowances for tied endings, a field in a slab or charge in r²SCAN's bands. They aren't statistical, and leave out the method's own error."}, "search": ["the learned potential PET-MAD, with D3's dispersion, relaxed 32 placings of 4 pairs of endings, and has a work of separation of 2.07 J/m² for this one", "BaAg₅ ends, before relaxing and in one cell of its face, in Ag, BaAg₄ at 1.2 Å, Ag at 2.5 Å", "MgAu ends, before relaxing and in one cell of its face, in Au, Mg at 1.6 Å"], "other_endings": ["in the same DFT with BaAg₅ ending in BaAg₄, Ag at 1.2 Å, BaAg₄ at 2.5 Å, which ranks 0.04 J/m² behind: contact potential +1.49 eV and work of separation 1.99 J/m²", "in the same DFT with MgAu ending in Mg, Au at 1.6 Å, which ranks 0.49 J/m² behind: contact potential +0.14 eV and work of separation 1.52 J/m²", "another pair of endings ties with the first, in this ranking or in the potential's alone, so its values could have come first"], "bonding": "shortest distance across 2.71 Å (Au–Ag, the film's atom first); contacts within 1.17 times their covalent radii and 0.7 Å of both atoms' shortest: Au–Ag 25.7 per nm² at 2.71–3.15 Å, Mg–Ag 1.8 per nm² at 2.93 Å, Au–Ba 5.5 per nm² at 3.16–3.36 Å, Mg–Ba 1.8 per nm² at 3.83 Å", "structure": {"cell_A": [[7.386, 0.0, 0.0], [-0.494, 7.369, 0.0], [0.0, 0.0, 38.4]], "symbols": "Ba Ag Ag Ag Ag Ag Ba Ag Ag Ag Ag Ag Ba Ag Ag Ag Ag Ag Ba Ag Ag Ag Ag Ag Ba Ag Ag Ag Ag Ag Mg Au Mg Au Mg Au Mg Au Mg Au Mg Au Mg Au Mg Au Mg Au Mg Au Mg Au Mg Au Mg Au Mg Au Mg Au Mg Au Mg Au Mg Au Mg Au Mg Au", "substrate_atoms": 30, "positions_from_the_learned_potential_A": [[5.58, 1.68, 7.59], [2.8, 6.42, 7.76], [0.67, 4.14, 7.75], [5.36, 5.32, 7.83], [1.94, 1.66, 7.83], [0.29, 6.64, 8.96], [2.82, 4.26, 10.2], [0.47, 1.77, 10.21], [5.15, 6.78, 10.21], [3.08, 0.58, 10.18], [6.52, 4.26, 10.19], [5.32, 1.93, 11.39], [0.0, 6.91, 12.63], [5.09, 4.45, 12.63], [2.79, 1.99, 12.63], [0.25, 3.22, 12.63], [3.69, 6.91, 12.63], [2.54, 4.54, 13.85], [5.05, 2.13, 15.09], [2.24, 7.13, 14.99], [-0.07, 4.61, 15.05], [4.81, 5.92, 15.12], [1.36, 2.2, 15.08], [-0.27, 7.16, 16.27], [2.29, 4.97, 17.44], [-0.06, 2.37, 17.49], [4.9, 7.3, 17.91], [2.41, 1.09, 17.48], [6.03, 4.79, 17.5], [4.53, 2.55, 18.42], [4.12, 2.41, 30.81], [3.53, 0.2, 29.38], [4.12, 2.41, 27.7], [3.53, 0.2, 26.13], [4.11, 2.42, 24.51], [3.54, 0.19, 22.97], [4.15, 2.45, 21.32], [3.44, 0.12, 19.89], [5.3, 6.83, 30.81], [4.71, 4.62, 29.38], [5.3, 6.83, 27.7], [4.71, 4.62, 26.13], [5.3, 6.86, 24.54], [4.76, 4.61, 22.93], [5.28, 6.89, 21.44], [4.6, 4.88, 19.88], [1.26, 0.94, 30.81], [0.18, 6.09, 29.38], [1.27, 0.93, 27.7], [0.18, 6.09, 26.13], [1.26, 0.93, 24.55], [0.16, 6.0, 23.02], [1.31, 0.8, 21.48], [0.05, 6.33, 19.56], [2.44, 5.36, 30.81], [1.86, 3.14, 29.38], [2.45, 5.36, 27.7], [1.86, 3.14, 26.13], [2.48, 5.34, 24.52], [1.81, 3.15, 22.94], [2.32, 5.3, 21.3], [1.88, 2.85, 19.81], [6.97, 3.88, 30.81], [6.39, 1.67, 29.38], [6.98, 3.88, 27.7], [6.39, 1.67, 26.13], [6.97, 3.87, 24.57], [6.41, 1.78, 22.93], [6.99, 4.03, 21.11], [6.6, 1.61, 20.0]], "relaxed_positions_A": [[5.58, 1.68, 7.59], [2.8, 6.42, 7.76], [0.67, 4.14, 7.75], [5.36, 5.32, 7.83], [1.94, 1.66, 7.83], [0.29, 6.64, 8.96], [2.82, 4.26, 10.2], [0.47, 1.77, 10.21], [5.15, 6.78, 10.21], [3.08, 0.58, 10.18], [6.52, 4.26, 10.19], [5.32, 1.93, 11.39], [0.0, 6.91, 12.63], [5.09, 4.45, 12.63], [2.79, 1.99, 12.63], [0.25, 3.22, 12.63], [3.69, 6.91, 12.63], [2.53, 4.55, 13.85], [5.06, 2.1, 15.13], [2.25, 7.11, 15.01], [-0.05, 4.59, 15.06], [4.82, 5.89, 15.11], [1.37, 2.18, 15.07], [-0.25, 7.14, 16.31], [2.27, 4.96, 17.52], [-0.03, 2.34, 17.51], [4.9, 7.28, 17.91], [2.44, 1.07, 17.49], [6.01, 4.76, 17.48], [4.55, 2.52, 18.45], [4.12, 2.41, 30.81], [3.53, 0.2, 29.37], [4.12, 2.41, 27.7], [3.53, 0.2, 26.13], [4.11, 2.42, 24.51], [3.55, 0.2, 22.97], [4.18, 2.45, 21.36], [3.46, 0.12, 19.89], [5.3, 6.83, 30.81], [4.71, 4.62, 29.37], [5.3, 6.83, 27.7], [4.71, 4.62, 26.13], [5.3, 6.86, 24.54], [4.77, 4.62, 22.94], [5.28, 6.88, 21.45], [4.65, 4.85, 19.9], [1.26, 0.94, 30.81], [0.18, 6.1, 29.37], [1.27, 0.94, 27.7], [0.18, 6.1, 26.13], [1.27, 0.93, 24.54], [0.17, 6.0, 22.99], [1.32, 0.78, 21.5], [0.02, 6.34, 19.54], [2.44, 5.36, 30.81], [1.86, 3.15, 29.37], [2.45, 5.36, 27.7], [1.86, 3.15, 26.13], [2.48, 5.34, 24.51], [1.81, 3.14, 22.92], [2.36, 5.3, 21.33], [1.89, 2.81, 19.82], [6.97, 3.89, 30.81], [6.39, 1.68, 29.37], [6.98, 3.89, 27.7], [6.39, 1.67, 26.13], [6.97, 3.86, 24.55], [6.43, 1.74, 22.94], [7.02, 4.01, 21.13], [6.62, 1.59, 20.01]], "largest_force_eV_per_A": 0.017}, "run_times": ["structure search with the learned potential PET-MAD and D3 (70 atoms): 127 s on 16 vCPUs (AMD EPYC).", "r²SCAN+rVV10 relaxation of a slab in our DFT code, 7 runs (30 to 70 atoms): 15 to 115 s each on 16 vCPUs (AMD EPYC, Intel Xeon).", "r²SCAN+rVV10 single point of a slab in our DFT code, 7 runs (30 to 70 atoms): 20 to 273 s each on 16 vCPUs (AMD EPYC, Intel Xeon)."]}